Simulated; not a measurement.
{"formula": "La2Au3Ga4Ge", "space_group": "P-4m2", "property": "plasma frequency and Fermi velocity", "method": {"name": "r²SCAN", "program": "The DFT code and BoltzTraP2 26.3.1", "known_error": "In our tests on 28 metals, its plasma frequencies missed the measured ones by 13% in the median and were mostly too high, most of all in the magnets Fe and FeSn, at 1.7 and 2.6 times the measured."}, "notes": ["BoltzTraP2 interpolated the bands from 654 irreducible k-points. The sums over the Fermi surface are at 300 K, without spin–orbit coupling. The plasma frequency is Drude's, unscreened. All electrons are taken to have one mean free path λ, which isn't calculated. Correlations that make electrons heavier are left out."], "values": {"plasma_frequency_eV": 4.29, "rms_fermi_velocity_1e5_m_per_s": 6.38, "resistivity_times_mean_free_path_1e-16_ohm_m2": 18.0, "lowest_plasma_frequency_eV": 2.91, "highest_plasma_frequency_eV": 4.84, "resistivity_times_mean_free_path_along_best_axis_1e-16_ohm_m2": 14.6, "resistivity_times_mean_free_path_along_worst_axis_1e-16_ohm_m2": 33.9}, "structure": {"cell": {"a": 4.466, "c": 10.422}, "sites": [["La", "2g", 0, 0.5, 0.2491], ["Au", "1a", 0, 0, 0], ["Au", "2g", 0, 0.5, 0.6277], ["Ga", "1c", 0.5, 0.5, 0.5], ["Ga", "1d", 0, 0, 0.5], ["Ga", "2g", 0, 0.5, 0.868], ["Ge", "1b", 0.5, 0.5, 0]], "relaxed_in": "r²SCAN", "starting_structure": "a calculated one from the Alexandria database"}, "ground_state": {"method": "r²SCAN", "program": "dft", "energy_above_hull_meV_per_atom": 12, "magnetic_order": "none"}, "notes_on_the_results": {"notes": ["The plasma frequency is 4.84 eV in the ab plane and 2.91 along c, with a root mean square of 4.29. On their own k-mesh, these sums have 0.36 states per eV and atom at the Fermi level.", "The resistivity times λ is 14.6 × 10⁻¹⁶ Ω m² in the ab plane and 33.9 along c, with a harmonic mean of 18.0."]}, "run_times": {"this_property": ["r²SCAN single point with band energies (10 atoms, 256 k-points, bands at 50 k-points): 20 s on 4 vCPUs (AMD EPYC).", "r²SCAN single point with band energies, 6 runs (10 atoms, 256 k-points): from 14 s (bands at 105 k-points) to 39 s (bands at 320 k-points) on 16 vCPUs (AMD EPYC), summing to 3.0 min.", "BoltzTraP2, band interpolation and Boltzmann transport, 4 runs (10 atoms, 4 bands): from 3 s (50 irreducible k-points) to 6 s (654 irreducible k-points) on 4 vCPUs (AMD EPYC), summing to 16 s.", "Together these used 51 vCPU-minutes."]}}